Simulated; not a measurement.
{"formula": "V4GaC2S", "space_group": "P-6m2", "property": "relaxed structure and formation energy", "method": {"name": "r²SCAN", "program": "dft", "known_error": "On alloys and other crystals with few anions or none in our tests, it missed measured formation enthalpies by 0.05 eV per atom and volumes by 1.5% on average. Its competing phases and elements may have used any of our builds. Put on one zero, their energies agreed within 0.13 meV per atom in nine of ten, but about one magnetic run in fifty ended in another state."}, "notes": ["A learned potential took the relaxation's first steps, and DFT finished it. No distortion of lower symmetry was looked for, except any that an order of spins or orbitals brings, so the crystal may be unstable against one.", "The hull is built from a list of measured and predicted phases of these elements, in the same method. Most of those were relaxed by a learned potential and then loosely by DFT, which in a few left the potential's cell as it was.", "In our tests the cohesive energies of 22 transition metals missed by 0.4 eV per atom on average, and a compound carries its elements' errors in proportion.", "The states at the Fermi level are averaged over about 0.1 eV.", "A label such as V1 counts that element's sites, in the structure's order.", "Our list of phases has no other structure of this formula, so none was compared."], "structure": {"cell": {"a": 3.018, "c": 11.665}, "sites": [["V", "2g", 0, 0, 0.359], ["V", "2h", "1/3", "2/3", 0.1778], ["Ga", "1a", 0, 0, 0], ["C", "2i", "2/3", "1/3", 0.2643], ["S", "1d", "1/3", "2/3", 0.5]], "relaxed_in": "r²SCAN", "before_relaxation": {"source": "a calculated one from the Open Quantum Materials Database", "space_group": "P-6m2", "cell": {"a": 3.016, "c": 11.761}, "sites": [["V", "2g", 0, 0, 0.3584], ["V", "2h", "1/3", "2/3", 0.1774], ["Ga", "1a", 0, 0, 0], ["C", "2i", "2/3", "1/3", 0.2639], ["S", "1d", "1/3", "2/3", 0.5]]}}, "values": {"formation_energy_eV_per_atom": -0.709, "energy_above_hull_meV_per_atom": 73, "cohesive_energy_eV_per_atom": 5.67, "band_gap_eV": 0.0, "states_at_fermi_level_per_eV_per_atom": 0.65, "unenhanced_sommerfeld_coefficient_mJ_per_K2_per_mol_of_atoms": 1.54, "density_g_per_cm3": 5.95, "volume_Å3_per_atom": 11.5, "magnetic_order": "none", "dimensions_of_bonding": 3, "is_polar": false, "nearest_neighbours_Å": {"V–C": 2.01, "V–S": 2.4, "V–Ga": 2.71}, "neighbours": {"V1": "3 C at 2.06 Å, 3 S at 2.40 Å and 10 V (3 at 2.74, 6 at 3.02 and 1 at 3.29 Å) [VC₃S₃ octahedron, angles 78 to 94°]", "V2": "3 C at 2.01 Å, 3 Ga at 2.71 Å and 9 V (3 at 2.74 and 6 at 3.02 Å)", "Ga": "6 V at 2.71 Å and 6 Ga at 3.02 Å [anticuboctahedron]", "C": "6 V (3 at 2.01 and 3 at 2.06 Å)", "S": "6 V at 2.40 Å"}, "lowest_mixture_of_other_formulas": [{"formula": "V3GaC2", "space_group": "P6_3/mmc", "share_of_atoms": 0.75, "formation_energy_eV_per_atom": -0.602, "structure_is_from": "OQMD"}, {"formula": "VS", "space_group": "P6_3/mmc", "share_of_atoms": 0.25, "formation_energy_eV_per_atom": -1.319, "structure_is_from": "the Materials Project"}], "energy_above_that_mixture_meV_per_atom": 73}, "notes_on_the_results": {"notes": ["Through its 3 C and 3 S, V1 shares a face with 1 V, edges with 9 V, and corners with 9 V (V–C/S–V 137 to 178°). Through its 3 C, V2 shares edges with 3 V, and corners with 9 V (V–C–V 97 to 178°). That count leaves out Ga.", "The formation energy is relative to bcc V, α-Ga, graphite and orthorhombic S₈.", "No lower state came from starting with parallel or opposed spins. The first, coarse run had moments, which died in the relaxation."]}, "run_times": {"relaxation_and_ground_state": ["The learned potential PET-OMat, first guess at the structure, which DFT may not use (8 atoms): 11 s on 4 vCPUs (AMD EPYC).", "r²SCAN single point, 10 runs (8 atoms): from 12 s (676 k-points, light settings) to 27 s (676 k-points, spin-polarised, light settings) on 4 vCPUs (AMD EPYC), summing to 3.0 min.", "r²SCAN single point, 2 runs (16 atoms, 392 k-points, spin-polarised, light settings): 17 s each on 16 vCPUs (AMD EPYC).", "r²SCAN relaxation, 2 runs (8 atoms, 576 k-points, spin-polarised, 5 steps): 14 to 16 s each on 16 vCPUs (AMD EPYC).", "r²SCAN single point with band energies (8 atoms, 676 k-points, bands at 216 k-points): 13 s on 4 vCPUs (AMD EPYC).", "Together these used 30 vCPU-minutes."]}}